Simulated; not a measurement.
{"series": "Responses to fields and strains: Al0.75Sc0.25N with 3n Ca on cation sites and n anion vacancies, in a cell of 48 formula units, stress-free", "what_changes": "the number n", "about": "These values are gathered from the members' own records, and the series may have further members that aren't given here. A pair of members is compared in the methods that have both. The methods disagree on it if two put it in opposite orders, each by more than any stated margin, and it's otherwise too close to tell if one is within that margin. Signs are counted likewise. A percentage is null where the mean size is within the margin. Agreement between methods doesn't show that they're right.", "quantities": [{"quantity": "the wurtzite phase's static permittivity along c", "methods_and_checks": ["DFT, for one domain at 0 K, from structures that the learned potential PET-MAD proposed. Each functional has its own relaxations. Against measurements, the static permittivity of stress-free cells in r²SCAN+rVV10 had errors of −35 to +15% (9 values) in AlN and its alloys."], "members": [{"member": "n = 0 (Al36Sc12N48)", "r²SCAN+rVV10": 11.97, "r²SCAN": 11.98, "PBEsol": 12.8, "LDA": 12.58, "HSE06": 11.86}, {"member": "n = 1 (Al33Sc12Ca3N47)", "r²SCAN+rVV10": 14.23, "r²SCAN": 14.75, "PBEsol": 15.28, "LDA": 14.81, "HSE06": 14.38}, {"member": "n = 2 (Al30Sc12Ca6N46)", "note": "No value in r²SCAN+rVV10. It had 2 of its 24 columns turn over."}, {"member": "n = 3 (Al27Sc12Ca9N45)", "r²SCAN+rVV10": 18.71, "r²SCAN": 18.71, "HSE06": 18.33}], "agreement": {"margin": 0.05, "all methods": {"on_each_member's_sign": {"agree": 3, "disagree": 0}, "on_each_pair's_order": {"agree": 3, "disagree": 0}}, "r²SCAN against r²SCAN+rVV10": {"on_each_member's_sign": {"agree": 3, "disagree": 0}, "on_each_pair's_order": {"agree": 3, "disagree": 0}, "mean_difference": 0.177, "mean_absolute_difference_as_percent_of_the_mean_size": 1.2, "mean_absolute_difference_in_changes_between_members_as_percent_of_their_mean_size": 7.7}, "HSE06 against r²SCAN+rVV10": {"on_each_member's_sign": {"agree": 3, "disagree": 0}, "on_each_pair's_order": {"agree": 3, "disagree": 0}, "mean_difference": -0.113, "mean_absolute_difference_as_percent_of_the_mean_size": 1.4, "mean_absolute_difference_in_changes_between_members_as_percent_of_their_mean_size": 7.9}, "PBEsol against r²SCAN+rVV10": {"on_each_member's_sign": {"agree": 2, "disagree": 0}, "on_each_pair's_order": {"agree": 1, "disagree": 0}, "mean_difference": 0.94, "mean_absolute_difference_as_percent_of_the_mean_size": 7.2, "mean_absolute_difference_in_changes_between_members_as_percent_of_their_mean_size": 9.7}, "LDA against r²SCAN+rVV10": {"on_each_member's_sign": {"agree": 2, "disagree": 0}, "on_each_pair's_order": {"agree": 1, "disagree": 0}, "mean_difference": 0.595, "mean_absolute_difference_as_percent_of_the_mean_size": 4.5, "mean_absolute_difference_in_changes_between_members_as_percent_of_their_mean_size": 1.3}}}, {"quantity": "the wurtzite phase's e33, in C/m²", "methods_and_checks": ["DFT, for one domain at 0 K, from structures that the learned potential PET-MAD proposed. Each functional has its own relaxations. Against measurements, the constants e of stress-free cells in r²SCAN+rVV10 had errors of −13 to +24% (14 values) in AlN and its alloys."], "members": [{"member": "n = 0 (Al36Sc12N48)", "r²SCAN+rVV10": 2.25, "r²SCAN": 2.17, "PBEsol": 2.36, "LDA": 2.49, "HSE06": 2.27}, {"member": "n = 1 (Al33Sc12Ca3N47)", "r²SCAN+rVV10": 2.57, "r²SCAN": 2.76, "PBEsol": 2.67, "LDA": 2.69, "HSE06": 2.75}, {"member": "n = 2 (Al30Sc12Ca6N46)", "note": "No value in r²SCAN+rVV10. It had 2 of its 24 columns turn over."}, {"member": "n = 3 (Al27Sc12Ca9N45)", "r²SCAN+rVV10": 2.76, "r²SCAN": 2.57, "HSE06": 2.67}], "agreement": {"margin": 0.015, "all methods": {"on_each_member's_sign": {"agree": 3, "disagree": 0}, "on_each_pair's_order": {"agree": 2, "disagree": 1}}, "r²SCAN against r²SCAN+rVV10": {"on_each_member's_sign": {"agree": 3, "disagree": 0}, "on_each_pair's_order": {"agree": 2, "disagree": 1}, "mean_difference": -0.0267, "mean_absolute_difference_as_percent_of_the_mean_size": 6.1, "mean_absolute_difference_in_changes_between_members_as_percent_of_their_mean_size": 74.5}, "HSE06 against r²SCAN+rVV10": {"on_each_member's_sign": {"agree": 3, "disagree": 0}, "on_each_pair's_order": {"agree": 2, "disagree": 1}, "mean_difference": 0.0367, "mean_absolute_difference_as_percent_of_the_mean_size": 3.8, "mean_absolute_difference_in_changes_between_members_as_percent_of_their_mean_size": 52.9}, "PBEsol against r²SCAN+rVV10": {"on_each_member's_sign": {"agree": 2, "disagree": 0}, "on_each_pair's_order": {"agree": 1, "disagree": 0}, "mean_difference": 0.105, "mean_absolute_difference_as_percent_of_the_mean_size": 4.4, "mean_absolute_difference_in_changes_between_members_as_percent_of_their_mean_size": 3.1}, "LDA against r²SCAN+rVV10": {"on_each_member's_sign": {"agree": 2, "disagree": 0}, "on_each_pair's_order": {"agree": 1, "disagree": 0}, "mean_difference": 0.18, "mean_absolute_difference_as_percent_of_the_mean_size": 7.5, "mean_absolute_difference_in_changes_between_members_as_percent_of_their_mean_size": 37.5}}}, {"quantity": "the wurtzite phase's d33 with its plane clamped, in pm/V", "methods_and_checks": ["DFT, for one domain at 0 K, from structures that the learned potential PET-MAD proposed. Each functional has its own relaxations. Against measurements, the constants d of stress-free cells in r²SCAN+rVV10 had errors of −22 to +28% (9 values) in AlN and its alloys."], "members": [{"member": "n = 0 (Al36Sc12N48)", "r²SCAN+rVV10": 9.06, "r²SCAN": 8.66, "PBEsol": 10.55, "LDA": 10.84, "HSE06": 9.2}, {"member": "n = 1 (Al33Sc12Ca3N47)", "r²SCAN+rVV10": 12.36, "r²SCAN": 14.47, "PBEsol": 14.12, "LDA": 13.36, "HSE06": 14.17}, {"member": "n = 2 (Al30Sc12Ca6N46)", "note": "No value in r²SCAN+rVV10. It had 2 of its 24 columns turn over."}, {"member": "n = 3 (Al27Sc12Ca9N45)", "r²SCAN+rVV10": 18.6, "r²SCAN": 17.25, "HSE06": 17.78}], "agreement": {"margin": 0.05, "all methods": {"on_each_member's_sign": {"agree": 3, "disagree": 0}, "on_each_pair's_order": {"agree": 3, "disagree": 0}}, "r²SCAN against r²SCAN+rVV10": {"on_each_member's_sign": {"agree": 3, "disagree": 0}, "on_each_pair's_order": {"agree": 3, "disagree": 0}, "mean_difference": 0.12, "mean_absolute_difference_as_percent_of_the_mean_size": 9.6, "mean_absolute_difference_in_changes_between_members_as_percent_of_their_mean_size": 36.3}, "HSE06 against r²SCAN+rVV10": {"on_each_member's_sign": {"agree": 3, "disagree": 0}, "on_each_pair's_order": {"agree": 3, "disagree": 0}, "mean_difference": 0.377, "mean_absolute_difference_as_percent_of_the_mean_size": 6.9, "mean_absolute_difference_in_changes_between_members_as_percent_of_their_mean_size": 27.6}, "PBEsol against r²SCAN+rVV10": {"on_each_member's_sign": {"agree": 2, "disagree": 0}, "on_each_pair's_order": {"agree": 1, "disagree": 0}, "mean_difference": 1.62, "mean_absolute_difference_as_percent_of_the_mean_size": 15.2, "mean_absolute_difference_in_changes_between_members_as_percent_of_their_mean_size": 8.2}, "LDA against r²SCAN+rVV10": {"on_each_member's_sign": {"agree": 2, "disagree": 0}, "on_each_pair's_order": {"agree": 1, "disagree": 0}, "mean_difference": 1.39, "mean_absolute_difference_as_percent_of_the_mean_size": 13.0, "mean_absolute_difference_in_changes_between_members_as_percent_of_their_mean_size": 23.6}}}, {"quantity": "the wurtzite phase's thickness coupling kt², in %", "methods_and_checks": ["DFT, for one domain at 0 K, from structures that the learned potential PET-MAD proposed. Each functional has its own relaxations. Against measurements, the coupling of stress-free cells in r²SCAN+rVV10 had errors of −4 to +94% (7 values) in AlN and its alloys."], "members": [{"member": "n = 0 (Al36Sc12N48)", "r²SCAN+rVV10": 16.1, "r²SCAN": 15.0, "PBEsol": 18.0, "LDA": 19.5, "HSE06": 16.6}, {"member": "n = 1 (Al33Sc12Ca3N47)", "r²SCAN+rVV10": 20.2, "r²SCAN": 23.5, "PBEsol": 21.8, "LDA": 21.5, "HSE06": 23.4}, {"member": "n = 2 (Al30Sc12Ca6N46)", "note": "No value in r²SCAN+rVV10. It had 2 of its 24 columns turn over."}, {"member": "n = 3 (Al27Sc12Ca9N45)", "r²SCAN+rVV10": 23.6, "r²SCAN": 21.1, "HSE06": 22.6}], "agreement": {"margin": 0.15, "all methods": {"on_each_member's_sign": {"agree": 3, "disagree": 0}, "on_each_pair's_order": {"agree": 2, "disagree": 1}}, "r²SCAN against r²SCAN+rVV10": {"on_each_member's_sign": {"agree": 3, "disagree": 0}, "on_each_pair's_order": {"agree": 2, "disagree": 1}, "mean_difference": -0.1, "mean_absolute_difference_as_percent_of_the_mean_size": 11.5, "mean_absolute_difference_in_changes_between_members_as_percent_of_their_mean_size": 77.3}, "HSE06 against r²SCAN+rVV10": {"on_each_member's_sign": {"agree": 3, "disagree": 0}, "on_each_pair's_order": {"agree": 2, "disagree": 1}, "mean_difference": 0.9, "mean_absolute_difference_as_percent_of_the_mean_size": 7.8, "mean_absolute_difference_in_changes_between_members_as_percent_of_their_mean_size": 56.0}, "PBEsol against r²SCAN+rVV10": {"on_each_member's_sign": {"agree": 2, "disagree": 0}, "on_each_pair's_order": {"agree": 1, "disagree": 0}, "mean_difference": 1.75, "mean_absolute_difference_as_percent_of_the_mean_size": 9.6, "mean_absolute_difference_in_changes_between_members_as_percent_of_their_mean_size": 7.3}, "LDA against r²SCAN+rVV10": {"on_each_member's_sign": {"agree": 2, "disagree": 0}, "on_each_pair's_order": {"agree": 1, "disagree": 0}, "mean_difference": 2.35, "mean_absolute_difference_as_percent_of_the_mean_size": 12.9, "mean_absolute_difference_in_changes_between_members_as_percent_of_their_mean_size": 51.2}}}, {"quantity": "the wurtzite phase's C33, in GPa", "methods_and_checks": ["DFT, for one domain at 0 K, from structures that the learned potential PET-MAD proposed. Each functional has its own relaxations. Against measurements, the stiffness of stress-free cells in r²SCAN+rVV10 had errors of −16 to +14% (19 values) in AlN and its alloys."], "members": [{"member": "n = 0 (Al36Sc12N48)", "r²SCAN+rVV10": 248.0, "r²SCAN": 251.0, "PBEsol": 224.0, "LDA": 230.0, "HSE06": 246.0}, {"member": "n = 1 (Al33Sc12Ca3N47)", "r²SCAN+rVV10": 208.0, "r²SCAN": 191.0, "PBEsol": 189.0, "LDA": 201.0, "HSE06": 194.0}, {"member": "n = 2 (Al30Sc12Ca6N46)", "note": "No value in r²SCAN+rVV10. It had 2 of its 24 columns turn over."}, {"member": "n = 3 (Al27Sc12Ca9N45)", "r²SCAN+rVV10": 148.0, "r²SCAN": 149.0, "HSE06": 150.0}], "agreement": {"margin": 1.5, "all methods": {"on_each_member's_sign": {"agree": 3, "disagree": 0}, "on_each_pair's_order": {"agree": 3, "disagree": 0}}, "r²SCAN against r²SCAN+rVV10": {"on_each_member's_sign": {"agree": 3, "disagree": 0}, "on_each_pair's_order": {"agree": 3, "disagree": 0}, "mean_difference": -4.33, "mean_absolute_difference_as_percent_of_the_mean_size": 3.5, "mean_absolute_difference_in_changes_between_members_as_percent_of_their_mean_size": 20.0}, "HSE06 against r²SCAN+rVV10": {"on_each_member's_sign": {"agree": 3, "disagree": 0}, "on_each_pair's_order": {"agree": 3, "disagree": 0}, "mean_difference": -4.67, "mean_absolute_difference_as_percent_of_the_mean_size": 3.0, "mean_absolute_difference_in_changes_between_members_as_percent_of_their_mean_size": 16.0}, "PBEsol against r²SCAN+rVV10": {"on_each_member's_sign": {"agree": 2, "disagree": 0}, "on_each_pair's_order": {"agree": 1, "disagree": 0}, "mean_difference": -21.5, "mean_absolute_difference_as_percent_of_the_mean_size": 9.4, "mean_absolute_difference_in_changes_between_members_as_percent_of_their_mean_size": 12.5}, "LDA against r²SCAN+rVV10": {"on_each_member's_sign": {"agree": 2, "disagree": 0}, "on_each_pair's_order": {"agree": 1, "disagree": 0}, "mean_difference": -12.5, "mean_absolute_difference_as_percent_of_the_mean_size": 5.5, "mean_absolute_difference_in_changes_between_members_as_percent_of_their_mean_size": 27.5}}}]}